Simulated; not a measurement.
{"fragment": "Al(CH3)2", "formula": "AlC2H6", "face": "IrAl(110)", "about": "Part of a network of reactions for the thermal atomic layer deposition of IrAl on itself. The slab was cut from the crystal at rev-vdW-DF2's lattice (a = 3.006 Å), and is 6.5 Å thick, with its lowest 50% of atoms held and Al and Ir outermost. In rev-vdW-DF2 it had the lowest surface energy, by only 1 to 3%, of 8 endings of 5 low-index faces that aren't polar, each in its smallest cell, at chemical potentials midway between those of the film's equilibria with its two neighbouring solids. In rev-vdW-DF2's tests of this slab with Cl, CO and an adatom, a finer k-mesh than the energies' moved an energy of adsorption by up to 0.04 eV (2.2%), a wider cell (where the site was the same) by 0.02 eV (1.0%), and more held layers by 0.08 eV (4.1%), where the percentages are of those energies' mean size.", "method": "Plane-wave PAW DFT. rev-vdW-DF2 made the structures and vibrations, from starts that learned potentials proposed, and r²SCAN+rVV10, optB88-vdW and RPBE are single points on those structures. optB88-vdW is close kin to rev-vdW-DF2, so their agreement shows little, and RPBE has no dispersion, so it binds large fragments too weakly. A star marks what is adsorbed. Each fragment is alone in its cell on a clean face, where a film that grows is crowded and rough. Energies are electronic, with no zero-point energy unless they say so. The slab is Al32Ir32, with its lowest 32 atoms held, in a cell of 1.02 nm² by 25 Å, with a dipole correction. Its k-mesh is 2×2 shifted for structures and 3×3 for energies, which are extrapolated from a Gaussian smearing of 0.2 eV. Each energy had a search for lower electronic states. rev-vdW-DF2's also tested for a magnet, and the other methods have spin only where it found one. Free molecules and solids were relaxed in rev-vdW-DF2 too, in cells and meshes of their own, and each method has one cutoff for them and the slab. Atoms count as bonded within 1.22 times the sum of their covalent radii plus 0.1 Å, and hollows of different stacking aren't told apart. Wavenumbers are with the slab held still, so by the reduced mass the stretch of a bond to one of its atoms is too low, by up to about half where that atom is much the lighter.", "search": "The learned potential PET-MAD relaxed 112 starts, which were made by docking it at random sites. It then tried 64 changes to the lowest. Another learned potential relaxed 144 more starts. DFT relaxed 5 of the proposed structures.", "known_errors": ["Against 9 binding energies of H, O and small molecules on Ru, Rh and Ir, derived from measurements, the mean absolute error was 0.33 eV (29% of the mean size) in rev-vdW-DF2, 0.49 (43%) in r²SCAN+rVV10, 0.33 (29%) in optB88-vdW and 0.29 (25%) in RPBE. In rev-vdW-DF2, all of them were too strong. RPBE's error is mostly that of NH₃ and two alkanes, which it binds too weakly or not at all. In rev-vdW-DF2, 7 differences between them of over 0.2 eV (0.61 on average) were 25% off, and 100% had the right sign. So rev-vdW-DF2 missed our pass mark (0.2 eV and 25%, with differences under 50% off and 85% right in sign). Trends between faces are barely tested. No measured case had a halogen, a precursor or a large ligand, or was on Mo or a compound.", "In all 26 whole reactions that were checked against tabulated enthalpies (of metal halides, carbonyls and RuO₄), all four methods put the way from the gaseous precursor to the film too far uphill, by a mean 1.6 to 1.9 eV a molecule (47% to 57% of the mean size). Their spread doesn't show this error, and how it's shared among the steps is unknown.", "A random 75 early fragments were searched again, about three times as hard and from another seed. In rev-vdW-DF2 that found a state over 0.1 eV lower (3% of a mean formation energy) in 6 of them, by at most 0.8 eV. The larger ones among them had had about 50 to 65 starts on PET-MAD, where later ones have 112."], "first_starts_that_became_something_else_on_PET-MAD": {"Al(CH3)* + CH3*": 5}, "formation_energy_eV": {"reaction": "Al(solid) + 2 CH4(g) → Al(CH3)2* + H2(g)", "rev-vdW-DF2": -0.48, "r²SCAN+rVV10": -0.64, "optB88-vdW": -0.54, "RPBE": 0.26, "range": "0.90 eV, 187% of their mean size (0.16 eV without RPBE)", "signs": "differ, but only by RPBE's"}, "in_rev-vdW-DF2": {"bonded": "Al to 2 Al and 2 Ir; C to 1 Ir", "bonds_to_the_slab_Å": {"Al1–Ir(s)": [2.39, 2.57], "Al1–Al(s)": [2.94, 2.95], "C2–Ir(s)": [2.23]}, "own_bonds_Å": {"Al1–C2": 2.49, "C2–H3": 1.1, "C2–H4": 1.1, "C2–H5": 1.1, "Al1–C6": 1.95, "C6–H7": 1.1, "C6–H8": 1.1, "C6–H9": 1.1}, "bader_charge_e": 1.03, "bader_charges_e": {"Al1": 2.0, "C2": -0.3, "H3": -0.0, "H4": -0.0, "H5": 0.03, "C6": -0.73, "H7": 0.01, "H8": 0.01, "H9": 0.01}, "work_function_eV": {"clean": 5.22, "with_it": 4.64}, "d_band_centre_of_the_bonded_atoms_when_clean_eV": -1.69, "largest_move_of_a_slab_atom_Å": 0.3, "wavenumbers_cm-1": "45 74 82 92 161 171 206 232 282 407 623 653 668 731 772 1176 1214 1390 1397 1399 1438 2897 2934 2948 2989 3011 3024", "poses_and_their_eV_above_it_on_the_structures_mesh": [["Al to 2 Al and 2 Ir; C to 1 Ir", 0.0], ["Al to 2 Al and 2 Ir", 0.01]], "structure_Å": "Al1 0.00 0.00 1.85; C2 1.45 2.01 2.18; H3 2.02 1.26 2.76; H4 0.56 2.30 2.77; H5 2.09 2.90 2.15; C6 -0.20 -0.26 3.78; H7 -0.82 -1.15 3.96; H8 0.77 -0.41 4.27; H9 -0.69 0.61 4.25; Al(s) -1.64 1.47 -0.10; Al(s) 1.94 -1.07 -0.10; Ir(s) 1.06 1.49 0.05; Ir(s) -0.71 -1.02 -0.18"}, "run_times": ["a search for a fragment's poses with the learned potential PET-MAD (73 atoms): 284 s on 16 vCPUs (AMD EPYC).", "relaxations with a learned potential, and not DFT (73 atoms): 37 s on one shared H100.", "rev-vdW-DF2 relaxation of a slab, 6 runs (64 to 73 atoms): 18 to 409 s each on 16 vCPUs (AMD EPYC, Intel Xeon).", "rev-vdW-DF2 single point on a slab, with a search for lower electronic states, 3 runs (64 to 73 atoms): 13 to 160 s each on 16 vCPUs (AMD EPYC).", "r²SCAN+rVV10 single point on a slab, with a search for lower electronic states, 2 runs (64 to 73 atoms): 79 to 106 s each on 16 vCPUs (AMD EPYC).", "optB88-vdW single point on a slab, with a search for lower electronic states, 2 runs (64 to 73 atoms): 30 to 37 s each on 16 vCPUs (AMD EPYC).", "RPBE single point on a slab, with a search for lower electronic states, 2 runs (64 to 73 atoms): 19 to 25 s each on 16 vCPUs (AMD EPYC).", "rev-vdW-DF2 force constants of an adsorbate by finite differences in the DFT code, 2 runs (73 atoms): 280 to 571 s each on 16 vCPUs (AMD EPYC, Intel Xeon)."]}